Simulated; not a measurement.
{"formula": "SrMg2AuGa", "space_group": "I4mm", "property": "optical response and colour of a metal", "method": {"name": "r²SCAN", "program": "dft", "known_error": "In our tests on 21 metals, its reflectance near 633 nm missed the measured one by 4 percentage points in the median, but by 19 to 28 in copper, TiN and AuAl₂, and in an earlier test by 38 in VN."}, "notes": ["The spectrum is that of independent particles, without local fields or spin–orbit coupling. The free electrons' damping isn't calculated, but taken as 0.1 eV. The transitions between bands are smeared by 0.1 eV, and their lifetimes, which would smooth peaks and dips, are left out.", "A reflectance is a flat surface's at normal incidence, and the colour is that of its mirror reflection in daylight. They and ε are means over polarisations. The film is free-standing and has that mean ε, and the sunlight is AM1.5G. The sphere is far smaller than the wavelength, and a value for a range is a mean over photon energy. The dip is the lowest clear local minimum from 390 to 750 nm, and its place is only rough.", "r²SCAN puts the filled d bands of Au too high, so any transitions from them begin too low, in a true metal by some tenths of an eV.", "The lowest plasmon is taken as the first energy at which ε₁ rises through zero with an ε₂ under 2, or under 5 if that zero is sharp. The strongest peak of energy loss can lie far higher. Over 8 eV ε₁ often grazes zero, so the plasmon can be many eV wide, and another zero could have counted. Its energy hasn't been tested against measurement."], "structure": {"cell": {"a": 4.468, "c": 11.962}, "sites": [["Sr", "2a", 0, 0, 0], ["Mg", "4b", 0, 0.5, 0.2496], ["Au", "2a", 0, 0, 0.6117], ["Ga", "2a", 0, 0, 0.3947]], "relaxed_in": "r²SCAN", "starting_structure": "a calculated one from the Open Quantum Materials Database"}, "values": {"unscreened_plasma_energy_of_free_electrons_eV": 5.7, "least_unscreened_plasma_energy_over_polarisations_eV": 5.51, "polarisation_of_plasmon_and_onset": "none, as they are those of the mean ε", "lowest_plasmon_eV": 10.99, "interband_onset_eV": null, "reflectance_percent": {"450 nm": 63, "550 nm": 68, "633 nm": 70, "650 nm": 68}, "permittivity_at_633_nm": {"ε1": -13, "ε2": 17}, "dip_in_reflectance": {"wavelength_nm": 720, "reflectance_percent": 63}, "interband_ε2": {"0.5 eV": 43, "0.75 eV": 22, "1 eV": 20, "1.25 eV": 20, "1.5 eV": 16, "2 eV": 15, "3 eV": 5.9, "5 eV": 4.5}, "plasmonic_quality_−ε1/ε2_at_633_nm": 0.79, "colour_CIELAB": {"L*": 86, "a*": 1, "b*": 4, "C*": 4}, "sunlight_absorbed_by_an_opaque_piece_percent": 30, "daylight_through_a_10_nm_film_percent": 32, "width_of_hyperbolic_range_eV": 0.0, "absorption_of_a_small_sphere_in_water_um2_per_um3": {"400 to 700 nm": 25, "700 to 1350 nm": 5.9}, "mean_interband_ε2_from_800_to_2500_nm": 22}, "ground_state": {"method": "r²SCAN", "program": "dft", "energy_above_hull_meV_per_atom": 45, "magnetic_order": "none"}, "notes_on_the_results": {"notes": ["The free electrons' plasma energy is 5.70 eV (5.5 across c and 6.1 along c). With the transitions between bands, the lowest plasmon lies at 10.99 eV, where the mean ε₁ rises through zero and ε₂, with the free electrons' part, is 0.73.", "Up to 8 eV, the mean ε₂ of the transitions between bands has a local peak of 4.5 at 5.0 eV. It is already over 1 at 0.3 eV, the lowest energy that is looked at, so no onset is given. A clear window, in which it stays under 1 just above the plasmon, is looked for only where the plasmon lies under 5 eV.", "At 633 nm, depending on the polarisation, it reflects 67% across c and 75% along c, a contrast of 7 points by the unrounded values.", "Between 0.5 and 5 eV, a small sphere of it in water absorbs with its most prominent peak at 4.02 eV, where its cross-section for each volume is 112 μm² per μm³ and ε is −3.5 + 2.5i for the polarisation that absorbs most. The sphere's plasmon needs ε₁ near −3.5 and a small ε₂."]}, "run_times": {"this_property": ["r²SCAN single point with independent-particle optics (5 atoms, 512 k-points, 72 bands, k·p interpolation between the k-points): 72 s on 4 vCPUs (AMD EPYC)."]}}